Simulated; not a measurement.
{"material": "amorphous SiO₂/largely crystalline HfO₂ with an oxide layer of 75% In and 25% La", "family": "dipole layers between amorphous silica and largely crystalline hafnia", "design": {"dopant": "La", "codopant": "In", "share": 75}, "added_cations_1e14_per_cm2": {"In": 5.44, "La": 1.81}, "method": "Learned potentials made this structure. NEP89 quenched the two films, and PET-MAD relaxed them, and then, with every mass set to 25 u, melted the middle of the stack at 5000 K, held it at 3200 K for 4.5 ps, cooled it to 1400 K in 9 ps and then to 100 K, and relaxed it. r²SCAN at 500 eV (PAW, Γ point, dipole correction) then relaxed it for up to 12 steps, towards 0.12 eV/Å. Atoms tagged 0 stayed where the potentials put them, and those tagged 2 moved as one body. The undoped stacks' and crystalline oxides' values were calculated beforehand in the DFT code, with the same PAW files. A threshold shift is the vacuum step of a blank, which is the same stack with a layer of HfO₂, less this stack's.", "check_against_measurements": "This method missed its check: for six elements, differences between mean shifts were 0.32 V off, where 0.25 was allowed and predicting no change gives 0.44. That supports a large change's direction, and not its size. The other quantities are unchecked. No measured shift was compared for In.", "limits": "There is no silicon channel, gate metal or fixed charge, and the layer was put at the interface by hand. The potentials have no explicit long-range electrostatics. PET-MAD's energies favour large dipoles more than r²SCAN's do, so it probably exaggerates differences between layers. The slab's free faces can set its gap. The melt's height is fixed by an assumed volume for each oxide, which the added thickness mostly repeats.", "note": "This is one small glass. Its step scatters from glass to glass by 0.6 to 1.2 V, depending on the layer, so only the mean of many is a prediction. A state's shares are as the DFT code divides it among the atoms, and another division would give other shares.", "zero_of_the_shifts": "The blank only adds HfO₂ to HfO₂, which should shift nothing, yet its vacuum step lies 0.26 ± 0.05 V from that of the stack with no layer, for an unknown cause. So the zero of these shifts is unsure by about that much, and those from the blank were mostly more negative than the measured ones. This layer's mean shift is negative from the blank and positive from the stack with no layer, so the calculation doesn't show which way it moves a threshold.", "threshold_shift_of_all_cells_V": {"mean": -0.252, "standard_error": 0.069, "cells": 127, "mean_from_the_stack_with_no_layer": 0.016}, "r2SCAN": {"vacuum_step_hafnia_less_silica_eV": -2.192, "slab_gap_eV": 3.21, "highest_filled_state_shares": {"O": 0.96, "Si": 0.04, "Hf": 0.0, "La": 0.0, "In": 0.01}, "lowest_empty_state_shares": {"O": 0.51, "Si": 0.02, "Hf": 0.08, "La": 0.01, "In": 0.39}, "threshold_shift_V": 0.512, "largest_force_left_eV_per_angstrom": 0.107, "dopants": {"In": {"effective_coordination_number": 4.46, "oxygen_bond_angstrom": 2.11, "share_of_its_oxygens_on_Si": 0.52, "share_of_its_oxygens_on_Hf": 0.48}, "La": {"effective_coordination_number": 5.6, "oxygen_bond_angstrom": 2.471, "share_of_its_oxygens_on_Si": 0.45, "share_of_its_oxygens_on_Hf": 0.64}}, "Si_O_Si_bridges": 41, "oxygens_on_one_Si": 14, "O_O_bonds": 0}, "structure_from_the_learned_potentials": {"cell_angstrom": [10.5, 10.5, 29.0], "elements": "O O Si O O Si O Si Si O O O Si O O O O O O O O O O Si O O O O O Si Si O Si Si O O O O Si O O O O Si Si O Si Si Si O O Si Si O Si O O O Si O O O Si O Si O O Si O O O Si O O Hf O O O Hf O Hf O O O O O O Hf O O Hf O O O O O Hf O Hf O Hf O Hf O Hf Hf O Hf Hf Hf O Hf O O Hf O O Hf O Hf O Hf O O O O O O O O Hf Hf O Hf O O O O Hf O Hf O O O O La O O La In O In In In In O O O O O O O In O", "tags": "10111001000001111011110001100110010111100010001010000010110100100001101012122121121112211211112112221122221222212121212211221221111211122221121211111111111111111111", "positions_angstrom": [[6.508, 6.903, 10.995], [4.267, 9.809, 8.744], [6.653, 2.84, 12.876], [5.315, 5.837, 17.892], [6.348, 1.825, 14.092], [1.011, 0.326, 6.697], [6.202, 9.382, 6.824], [9.391, 8.302, 12.719], [4.406, 6.244, 7.165], [1.91, 1.123, 5.595], [3.037, 5.492, 7.556], [6.726, 3.792, 5.136], [10.164, 8.204, 6.584], [1.163, 6.501, 9.888], [9.264, 9.366, 13.974], [0.43, 8.386, 12.14], [9.357, 3.801, 11.003], [7.624, 4.59, 7.554], [2.19, 9.05, 10.264], [10.005, 8.151, 16.247], [5.619, 8.386, 17.464], [2.86, 1.026, 10.375], [8.337, 10.475, 7.814], [10.288, 6.881, 9.125], [7.386, 8.302, 8.863], [1.828, 3.995, 9.272], [8.304, 8.76, 11.561], [5.408, 3.419, 7.418], [9.9, 5.67, 8.12], [1.935, 8.866, 11.854], [9.956, 9.597, 15.418], [10.489, 1.35, 7.402], [3.357, 1.663, 6.122], [2.011, 5.194, 10.371], [8.288, 2.269, 6.482], [1.285, 4.589, 11.714], [3.54, 5.533, 10.566], [4.614, 7.736, 14.781], [7.731, 7.73, 10.395], [9.252, 4.658, 5.632], [2.946, 2.609, 7.403], [0.332, 9.541, 5.971], [9.161, 0.224, 16.321], [2.288, 4.052, 7.731], [7.985, 3.82, 6.164], [8.599, 2.178, 9.118], [8.086, 3.003, 10.397], [4.647, 9.438, 7.203], [2.788, 10.229, 9.325], [0.233, 6.815, 5.949], [1.908, 10.267, 7.921], [6.268, 4.406, 8.407], [8.918, 1.454, 7.72], [4.84, 5.424, 5.8], [0.156, 3.44, 11.944], [10.433, 8.205, 8.198], [3.159, 7.972, 12.476], [6.757, 3.956, 9.898], [7.622, 9.087, 7.477], [9.082, 6.854, 10.172], [4.16, 0.255, 6.35], [5.475, 5.844, 8.374], [2.182, 1.315, 11.881], [4.175, 7.852, 6.956], [10.364, 5.351, 6.587], [8.543, 8.26, 6.424], [1.026, 4.237, 6.73], [3.473, 7.033, 13.775], [4.141, 5.623, 13.35], [4.233, 2.712, 5.206], [7.447, 2.146, 11.613], [5.255, 3.833, 5.821], [2.973, 1.224, 16.576], [6.555, 0.802, 23.804], [6.569, 2.674, 19.736], [6.558, 4.301, 23.814], [1.304, 0.8, 23.804], [0.442, 9.619, 18.266], [2.6, 9.542, 23.435], [2.702, 2.209, 13.172], [6.573, 5.933, 19.687], [9.325, 2.549, 22.045], [5.359, 0.815, 20.024], [0.434, 4.298, 20.209], [7.803, 4.221, 19.245], [8.997, 7.801, 23.856], [6.603, 6.048, 21.852], [3.935, 4.256, 17.48], [5.408, 4.364, 20.27], [6.6, 9.551, 21.847], [1.322, 6.091, 19.77], [0.01, 0.814, 20.182], [2.627, 7.763, 20.058], [5.552, 7.74, 20.029], [6.604, 2.558, 21.85], [7.705, 5.778, 15.904], [8.731, 4.805, 17.37], [1.352, 6.046, 21.852], [2.602, 2.545, 23.438], [6.556, 7.802, 23.805], [6.337, 9.831, 18.814], [5.007, 3.771, 15.742], [7.851, 9.548, 23.43], [4.072, 9.544, 22.045], [10.438, 0.799, 22.33], [7.852, 2.547, 23.434], [5.312, 2.815, 18.127], [7.852, 6.048, 23.437], [2.601, 6.043, 23.44], [10.437, 7.798, 22.331], [3.745, 7.795, 23.862], [3.895, 1.197, 18.362], [3.75, 4.294, 23.864], [7.723, 1.2, 19.055], [5.186, 7.796, 22.334], [0.075, 7.771, 20.125], [4.074, 6.046, 22.051], [9.463, 0.652, 18.274], [1.304, 7.795, 23.807], [10.441, 4.299, 22.335], [2.828, 2.996, 18.632], [1.736, 9.577, 19.795], [8.996, 0.796, 23.856], [9.323, 9.55, 22.039], [10.191, 4.736, 15.881], [3.744, 0.79, 23.858], [1.354, 2.555, 21.851], [5.692, 0.465, 17.282], [8.13, 3.05, 16.752], [0.183, 2.247, 17.94], [3.966, 7.497, 18.54], [5.191, 4.298, 22.338], [2.052, 7.04, 14.524], [1.209, 2.472, 19.707], [2.599, 7.546, 17.07], [4.077, 2.548, 22.051], [1.35, 9.546, 21.848], [9.0, 4.296, 23.858], [5.186, 0.796, 22.332], [2.956, 5.6, 18.756], [9.64, 7.922, 18.245], [1.307, 4.298, 23.813], [5.205, 3.388, 12.268], [9.324, 6.048, 22.048], [2.559, 0.904, 19.929], [0.919, 2.358, 15.583], [10.281, 3.447, 13.528], [7.312, 4.255, 13.284], [2.988, 9.49, 15.846], [3.962, 3.62, 13.972], [8.253, 9.315, 18.644], [8.96, 5.054, 14.133], [6.401, 2.174, 16.122], [6.072, 6.924, 16.057], [5.319, 5.384, 11.494], [3.511, 9.606, 18.477], [2.119, 10.333, 12.559], [8.059, 6.61, 18.469], [0.121, 6.049, 18.066], [2.472, 4.29, 16.02], [0.923, 10.3, 15.259], [9.115, 6.845, 13.286], [1.285, 6.106, 16.166], [0.724, 1.965, 11.542]]}, "structure_after_r2SCAN": {"cell_angstrom": [10.5, 10.5, 29.0], "elements": "O O Si O O Si O Si Si O O O Si O O O O O O O O O O Si O O O O O Si Si O Si Si O O O O Si O O O O Si Si O Si Si Si O O Si Si O Si O O O Si O O O Si O Si O O Si O O O Si O O Hf O O O Hf O Hf O O O O O O Hf O O Hf O O O O O Hf O Hf O Hf O Hf O Hf Hf O Hf Hf Hf O Hf O O Hf O O Hf O Hf O Hf O O O O O O O O Hf Hf O Hf O O O O Hf O Hf O O O O La O O La In O In In In In O O O O O O O In O", "tags": "10111001000001111011110001100110010111100010001010000010110100100001101012122121121112211211112112221122221222212121212211221221111211122221121211111111111111111111", "positions_angstrom": [[6.517, 6.892, 10.984], [4.267, 9.809, 8.744], [6.495, 2.897, 12.748], [4.811, 6.185, 17.558], [6.435, 1.977, 14.054], [1.011, 0.326, 6.697], [6.202, 9.382, 6.824], [9.272, 8.501, 12.592], [4.406, 6.244, 7.165], [1.91, 1.123, 5.595], [3.037, 5.492, 7.556], [6.726, 3.792, 5.136], [10.164, 8.204, 6.584], [1.166, 6.496, 9.887], [9.154, 9.758, 13.628], [0.295, 8.437, 11.993], [9.303, 3.892, 10.888], [7.624, 4.59, 7.554], [2.085, 9.088, 10.158], [9.512, 8.56, 15.909], [5.104, 8.735, 17.117], [2.797, 1.048, 10.341], [8.337, 10.475, 7.814], [10.288, 6.881, 9.125], [7.386, 8.302, 8.863], [1.798, 3.982, 9.26], [8.199, 8.868, 11.418], [5.408, 3.419, 7.418], [9.9, 5.67, 8.12], [1.802, 8.89, 11.724], [9.683, 10.001, 15.131], [10.489, 1.35, 7.402], [3.357, 1.663, 6.122], [2.018, 5.185, 10.342], [8.288, 2.269, 6.482], [1.289, 4.568, 11.691], [3.555, 5.469, 10.526], [4.317, 7.887, 14.601], [7.709, 7.727, 10.353], [9.252, 4.658, 5.632], [2.946, 2.609, 7.403], [0.332, 9.541, 5.971], [8.898, 0.728, 15.904], [2.288, 4.052, 7.731], [7.985, 3.82, 6.164], [8.599, 2.178, 9.118], [8.048, 3.018, 10.362], [4.647, 9.438, 7.203], [2.782, 10.251, 9.294], [0.233, 6.815, 5.949], [1.908, 10.267, 7.921], [6.268, 4.406, 8.407], [8.918, 1.454, 7.72], [4.84, 5.424, 5.8], [0.072, 3.496, 11.835], [10.433, 8.205, 8.198], [3.054, 8.02, 12.27], [6.722, 3.96, 9.892], [7.622, 9.087, 7.477], [9.085, 6.869, 10.183], [4.16, 0.255, 6.35], [5.475, 5.844, 8.374], [2.044, 1.324, 11.801], [4.175, 7.852, 6.956], [10.364, 5.351, 6.587], [8.543, 8.26, 6.424], [1.026, 4.237, 6.73], [3.294, 7.089, 13.575], [4.104, 5.736, 13.208], [4.233, 2.712, 5.206], [7.396, 2.174, 11.576], [5.255, 3.833, 5.821], [2.717, 1.616, 16.219], [5.986, 1.213, 23.383], [6.218, 3.062, 19.336], [5.989, 4.712, 23.393], [0.735, 1.211, 23.384], [-0.159, 10.07, 17.938], [2.03, 9.953, 23.015], [2.535, 2.182, 13.116], [6.045, 6.316, 19.32], [8.756, 2.961, 21.624], [4.795, 1.216, 19.725], [-0.102, 4.698, 19.777], [7.388, 4.718, 19.12], [8.427, 8.213, 23.436], [6.034, 6.459, 21.432], [3.519, 4.556, 17.147], [4.885, 4.75, 19.851], [6.031, 9.963, 21.426], [0.793, 6.485, 19.352], [-0.555, 1.283, 19.787], [2.096, 8.12, 19.623], [5.037, 8.172, 19.649], [6.035, 2.969, 21.43], [7.272, 5.782, 15.658], [8.362, 5.085, 17.189], [0.783, 6.457, 21.432], [2.033, 2.957, 23.017], [5.987, 8.214, 23.385], [5.843, 10.13, 18.665], [4.684, 3.972, 15.487], [7.282, 9.959, 23.01], [3.503, 9.955, 21.624], [9.869, 1.211, 21.91], [7.283, 2.959, 23.014], [4.888, 3.137, 17.835], [7.283, 6.46, 23.017], [2.031, 6.454, 23.019], [9.868, 8.21, 21.911], [3.176, 8.207, 23.442], [3.445, 1.539, 18.1], [3.181, 4.705, 23.444], [7.229, 1.358, 19.112], [4.617, 8.207, 21.914], [-0.466, 8.152, 19.72], [3.505, 6.457, 21.631], [8.858, 1.164, 17.915], [0.734, 8.206, 23.387], [9.872, 4.71, 21.914], [2.404, 3.364, 18.335], [1.196, 9.948, 19.375], [8.427, 1.207, 23.435], [8.754, 9.961, 21.618], [9.773, 4.891, 15.678], [3.175, 1.202, 23.437], [0.785, 2.967, 21.43], [5.261, 0.756, 17.097], [7.664, 3.101, 17.121], [-0.25, 2.65, 17.587], [3.413, 7.877, 18.072], [4.622, 4.709, 21.918], [1.804, 6.915, 14.119], [0.729, 2.866, 19.328], [2.095, 8.022, 16.582], [3.507, 2.959, 21.63], [0.781, 9.958, 21.428], [8.43, 4.708, 23.438], [4.616, 1.207, 21.912], [2.36, 5.99, 18.208], [9.106, 8.355, 17.839], [0.738, 4.71, 23.392], [5.002, 3.306, 12.185], [8.755, 6.46, 21.628], [2.01, 1.258, 19.573], [0.604, 2.545, 15.34], [10.056, 3.588, 13.372], [7.061, 4.438, 12.913], [2.888, 9.919, 15.385], [3.61, 3.796, 13.743], [7.691, 9.716, 18.066], [8.679, 5.226, 13.86], [6.029, 2.423, 15.982], [5.818, 7.2, 15.9], [5.35, 5.358, 11.462], [2.986, 9.977, 18.108], [1.986, 10.338, 12.486], [7.527, 6.968, 18.006], [-0.398, 6.456, 17.657], [2.131, 4.536, 15.659], [0.712, 10.557, 15.074], [8.969, 7.127, 13.352], [0.909, 6.351, 15.836], [0.589, 1.99, 11.467]]}, "run_times": ["melt and quench of 2 cells with the learned potential PET-MAD, 64 runs (164 atoms): 2,007 to 5,425 s each on 4 vCPUs (AMD EPYC, Intel Xeon).", "r²SCAN relaxation, 127 runs (164 atoms): 134 to 1,088 s each on 16 vCPUs (AMD EPYC, Intel Xeon).", "HSE06 single point, 4 runs (164 atoms): 428 to 749 s each on 16 vCPUs (AMD EPYC)."]}